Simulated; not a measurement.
{"formula": "Y3ZnAl3Sn2", "space_group": "P-62m", "property": "plasma frequency and Fermi velocity", "method": {"name": "r²SCAN", "program": "The DFT code and BoltzTraP2 26.3.1", "known_error": "In our tests on 28 metals, its plasma frequencies missed the measured ones by 13% in the median and were mostly too high, most of all in the magnets Fe and FeSn, at 1.7 and 2.6 times the measured."}, "notes": ["BoltzTraP2 interpolated the bands from 108 irreducible k-points. The sums over the Fermi surface are at 300 K, without spin–orbit coupling. The plasma frequency is Drude's, unscreened. All electrons are taken to have one mean free path λ, which isn't calculated. Correlations that make electrons heavier are left out."], "structure": {"cell": {"a": 7.349, "c": 4.266}, "sites": [["Y", "3f", 0.3867, 0, 0], ["Zn", "1a", 0, 0, 0], ["Al", "3g", 0.7706, 0, 0.5], ["Sn", "2d", "1/3", "2/3", 0.5]], "relaxed_in": "r²SCAN", "starting_structure": "a calculated one from the Alexandria database"}, "values": {"plasma_frequency_eV": 3.16, "rms_fermi_velocity_1e5_m_per_s": 4.57, "resistivity_times_mean_free_path_1e-16_ohm_m2": 24.4, "lowest_plasma_frequency_eV": 2.97, "highest_plasma_frequency_eV": 3.24, "resistivity_times_mean_free_path_along_best_axis_1e-16_ohm_m2": 23.9, "resistivity_times_mean_free_path_along_worst_axis_1e-16_ohm_m2": 25.5}, "ground_state": {"method": "r²SCAN", "program": "dft", "energy_above_hull_meV_per_atom": 40, "magnetic_order": "none"}, "notes_on_the_results": {"notes": ["The plasma frequency is 3.24 eV in the ab plane and 2.97 along c, with a root mean square of 3.16. On their own k-mesh, these sums have 0.41 states per eV and atom at the Fermi level.", "The resistivity times λ is 23.9 × 10⁻¹⁶ Ω m² in the ab plane and 25.5 along c, with a harmonic mean of 24.4."]}, "run_times": {"this_property": ["r²SCAN single point with band energies, 2 runs (9 atoms, 243 k-points): 12 s (bands at 48 k-points) and 20 s (bands at 108 k-points) on 4 vCPUs (AMD EPYC).", "r²SCAN single point with band energies (9 atoms, 243 k-points, bands at 320 k-points): 16 s on 16 vCPUs (AMD EPYC).", "BoltzTraP2, band interpolation and Boltzmann transport, 2 runs (9 atoms): 4 s (3 bands, 48 irreducible k-points) and 4 s (4 bands, 108 irreducible k-points) on 4 vCPUs (AMD EPYC).", "Together these used 6.9 vCPU-minutes."]}}